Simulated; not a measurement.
{"formula": "Co3O4", "space_group": "Fd-3m", "property": "the optical frequencies, with the atoms that move in each", "method": {"name": "lattice dynamics at Γ, starting from the crystal as relaxed in r²SCAN+D3", "program": "our DFT code", "run_in": "r²SCAN+D3", "as_run": ["Our DFT code calculated the vibrations at Γ from displacements in r²SCAN+D3, for the relaxed crystal, in its magnetic order and averaged over that order's domains."], "in_general": "The harmonic frequencies at the zone centre of the primitive cell are calculated in the ground state's own method and magnetic order, for a metal or an insulator. They leave out the longitudinal shift, anharmonicity and the rest of the zone, so they can't show that a crystal is stable. Against 15 or more crystals' measurements, r²SCAN's and HSE06's highest frequency was typically 2 or 3% off, more if soft. Our DFT code gives the force constants, or VASP the forces on displaced atoms, from which our own scripts take them. The scripts impose the crystal's symmetry and the acoustic sum rule, and find the modes."}, "notes": ["Our DFT code calculated the vibrations at Γ from displacements in r²SCAN+D3, for the relaxed crystal, in its magnetic order and averaged over that order's domains."], "caution": "Some of these results are doubtful; see the notes after them.", "structure": {"origin_choice": 2, "cell": {"a": 8.024}, "sites": [["Co", "8a", 0.125, 0.125, 0.125], ["Co", "16d", 0.5, 0.5, 0.5], ["O", "32e", 0.2632, 0.2632, 0.2632]], "relaxed_in": "r²SCAN+D3", "starting_structure": "a measured one from the Crystallography Open Database"}, "values": {"lowest_optical_vibration_at_Γ_in_cm⁻¹": 199, "highest_vibration_at_Γ_without_the_longitudinal_shift_in_cm⁻¹": 694}, "notes_on_the_results": {"notes": ["Optical vibrations at Γ in cm⁻¹, each with the element that has the largest share of its kinetic energy: 199 (×3, 92% Co), 225 (×3, 88% Co), 241 (×3, 78% Co), 368 (×2, 97% Co), 398 (×3, 93% Co), 465 (×3, 100% O), 482 (100% Co), 496 (×2, 100% O), 531 (×3, 78% O), 533 (×3, 96% O), 536 (×2, 97% O), 572 (×3, 69% O), 625 (×3, 97% O), 660 (×3, 87% O), 684 (100% O), 694 (100% O). In a polar crystal these are the transverse frequencies.", "Each element's frequency in cm⁻¹, if one of its atoms moved in every primitive cell, all in step, with the other atoms held, as a root mean square over sites and directions: Co 340 and O 546. The root mean square of all the frequencies at Γ, with the three acoustic ones as zero, is 469 cm⁻¹."], "on_the_method": {"caveats": ["D3's coefficients change steeply with this crystal's size, which may have given it a false cell, energy, modulus or magnetic order."]}}, "run_times": {"this_calculation": ["Our DFT code, r²SCAN+D3 finite-difference Γ-point phonons with their ground state (28 atoms, 108 k-points, spin-polarised): 46 min on 16 vCPUs (Intel Xeon)."]}}